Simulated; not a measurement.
{"material": "amorphous Zr₀.₉Zn₀.₁O₁.₉ on GaN", "family": "amorphous insulators on GaN and silicon carbide", "design": {"channel": "GaN", "host": "Zr", "guest": "Zn", "share": 0.1, "nitrogen": 0}, "what": "one periodic stack of amorphous Zr₀.₉Zn₀.₁O₁.₉ and GaN(0001), with two interfaces", "formula": "Ga120Zn4Zr33H18N120O79", "method": "Quenched from the melt with the learned potential PET-MAD, and partly relaxed in r²SCAN with the channel's inner planes held. The barriers use this stack's line-up, HSE06 edges for the channel, and dielectric-dependent PBE0 edges for the vibrating glass. The channel is two mirrored halves, whose backs are capped with hydrogen and face each other across a gap.", "check_against_measurements": {"summary": "Barriers for holes were compared with 18 photoemission values from three groups, mostly of simple oxides on GaN. A change of insulator within one group's values was 0.63 eV off, against 1.03 eV for predicting no change, but among the metal oxides alone it was hardly better than predicting no change. Barriers for electrons failed the same check (1.6 eV off, no better than no change), and oxynitrides, the interface's own dipole and the other properties are unchecked.", "properties": {"barrier for holes": {"bar": "missed, with an error in a change of 0.63 eV, where 0.5 was allowed and predicting no change gives 1.03", "least_change_taken_as_resolved": "0.65 eV"}}, "failed": {"barrier for electrons": "an error in a change of 1.63 eV, against a bar of 0.50 and 1.60 for predicting no change"}}, "known_limit": "Against 12 measured cases on GaN and SiC, ten of this method's conduction edges were within about 0.8 eV, as often high as low. MgO's was about 3 eV too low, and that of an oxide of Al and Ti 1.5 eV too high. So a change in the barrier for electrons between insulators was no better than predicting none.", "caveats": ["By our own rule, a cell is partly crystallised if its cations' strongest Bragg peak is over half a perfect crystal's. Glassy ones have 0.15 to 0.4 of it, and some lie between.", "The hybrid's gaps of these glasses can miss those of real films by about 2 eV either way. Silica's is 9.9 eV against a measured 8.9 (Afanas'ev and Stesmans, 2000), and MgO's barriers on GaN are 2.3 eV for holes and 0.1 for electrons, against a measured 1.2 and 2.8 (Supardan and colleagues, 2019)."], "against_photoemission": "This very pair wasn't compared. In the check's ZrO₂ on GaN, the insulator's conduction edge over the channel's valence edge is 0.32 eV below one group's measured value, and the barrier for holes is 0.75 eV above one group's measured value. This design may miss by another amount.", "quench_ps": 13.8, "partly_crystallised": false, "strongest_bragg_peak_of_the_cations": 0.208, "barriers_ev": {"electrons": 1.334, "holes": 1.05}, "r2scan_gap_at_one_k_point_ev": 2.292, "largest_force_left_ev_angstrom": 0.077, "structure_from_learned_potential": {"lattice_angstrom": [[9.567, 5.524, 0.0], [-9.567, 5.524, 0.0], [0.0, 0.0, 44.5]], "sites_fractional": [["Ga", 0.9982, 0.4892, 0.6301], ["Ga", 0.1702, 0.8286, 0.6299], ["Ga", 0.9984, 0.9927, 0.63], ["Ga", 0.1689, 0.3288, 0.6302], ["Ga", 0.3389, 0.6653, 0.6319], ["Ga", 0.336, 0.1657, 0.6305], ["Ga", 0.4993, 0.4972, 0.6335], ["Ga", 0.6673, 0.8262, 0.6302], ["Ga", 0.4996, 0.9943, 0.6299], ["Ga", 0.6687, 0.3319, 0.6288], ["Ga", 0.836, 0.6577, 0.6321], ["Ga", 0.835, 0.1575, 0.6319], ["N", 0.1679, 0.659, 0.6172], ["N", 0.3339, 0.9979, 0.6158], ["N", 0.1667, 0.1607, 0.6167], ["N", 0.3345, 0.4975, 0.6169], ["N", 0.5029, 0.8304, 0.6157], ["N", 0.5015, 0.3339, 0.6162], ["N", 0.669, 0.6587, 0.6175], ["N", 0.8324, 0.9932, 0.6157], ["N", 0.6695, 0.1623, 0.6172], ["N", 0.836, 0.4954, 0.6153], ["N", 0.001, 0.826, 0.6166], ["N", 0.0004, 0.324, 0.616], ["Ga", 0.1671, 0.6653, 0.5727], ["Ga", 0.3333, 0.0001, 0.572], ["Ga", 0.1667, 0.1658, 0.5724], ["Ga", 0.3339, 0.5, 0.5728], ["Ga", 0.5004, 0.8328, 0.5721], ["Ga", 0.5, 0.3342, 0.5724], ["Ga", 0.6668, 0.6648, 0.573], ["Ga", 0.833, 0.9993, 0.5721], ["Ga", 0.6676, 0.1659, 0.5726], ["Ga", 0.8339, 0.5001, 0.5719], ["Ga", 0.9998, 0.8319, 0.5725], ["Ga", 0.9999, 0.3317, 0.5723], ["N", 0.0, 0.5, 0.5578], ["N", 0.1667, 0.8333, 0.5578], ["N", 0.0, 0.0, 0.5578], ["N", 0.1667, 0.3333, 0.5578], ["N", 0.3333, 0.6667, 0.5578], ["N", 0.3333, 0.1667, 0.5578], ["N", 0.5, 0.5, 0.5578], ["N", 0.6667, 0.8333, 0.5578], ["N", 0.5, 0.0, 0.5578], ["N", 0.6667, 0.3333, 0.5578], ["N", 0.8333, 0.6667, 0.5578], ["N", 0.8333, 0.1667, 0.5578], ["Ga", 0.0, 0.5, 0.5138], ["Ga", 0.1667, 0.8333, 0.5138], ["Ga", 0.0, 0.0, 0.5138], ["Ga", 0.1667, 0.3333, 0.5138], ["Ga", 0.3333, 0.6667, 0.5138], ["Ga", 0.3333, 0.1667, 0.5138], ["Ga", 0.5, 0.5, 0.5138], ["Ga", 0.6667, 0.8333, 0.5138], ["Ga", 0.5, 0.0, 0.5138], ["Ga", 0.6667, 0.3333, 0.5138], ["Ga", 0.8333, 0.6667, 0.5138], ["Ga", 0.8333, 0.1667, 0.5138], ["N", 0.1667, 0.6667, 0.4994], ["N", 0.3333, 1.0, 0.4994], ["N", 0.1667, 0.1667, 0.4994], ["N", 0.3333, 0.5, 0.4994], ["N", 0.5, 0.8333, 0.4994], ["N", 0.5, 0.3333, 0.4994], ["N", 0.6667, 0.6667, 0.4994], ["N", 0.8333, 1.0, 0.4994], ["N", 0.6667, 0.1667, 0.4994], ["N", 0.8333, 0.5, 0.4994], ["N", 0.0, 0.8333, 0.4994], ["N", 1.0, 0.3333, 0.4994], ["Ga", 0.1667, 0.6667, 0.4554], ["Ga", 0.3333, 1.0, 0.4554], ["Ga", 0.1667, 0.1667, 0.4554], ["Ga", 0.3333, 0.5, 0.4554], ["Ga", 0.5, 0.8333, 0.4554], ["Ga", 0.5, 0.3333, 0.4554], ["Ga", 0.6667, 0.6667, 0.4554], ["Ga", 0.8333, 1.0, 0.4554], ["Ga", 0.6667, 0.1667, 0.4554], ["Ga", 0.8333, 0.5, 0.4554], ["Ga", 0.0, 0.8333, 0.4554], ["Ga", 1.0, 0.3333, 0.4554], ["N", 0.0, 0.5, 0.441], ["N", 0.1667, 0.8333, 0.441], ["N", 0.0, 0.0, 0.441], ["N", 0.1667, 0.3333, 0.441], ["N", 0.3333, 0.6667, 0.441], ["N", 0.3333, 0.1667, 0.441], ["N", 0.5, 0.5, 0.441], ["N", 0.6667, 0.8333, 0.441], ["N", 0.5, 0.0, 0.441], ["N", 0.6667, 0.3333, 0.441], ["N", 0.8333, 0.6667, 0.441], ["N", 0.8333, 0.1667, 0.441], ["Ga", 0.0, 0.5, 0.3971], ["Ga", 0.1667, 0.8333, 0.3971], ["Ga", 0.0, 0.0, 0.3971], ["Ga", 0.1667, 0.3333, 0.3971], ["Ga", 0.3333, 0.6667, 0.3971], ["Ga", 0.3333, 0.1667, 0.3971], ["Ga", 0.5, 0.5, 0.3971], ["Ga", 0.6667, 0.8333, 0.3971], ["Ga", 0.5, 0.0, 0.3971], ["Ga", 0.6667, 0.3333, 0.3971], ["Ga", 0.8333, 0.6667, 0.3971], ["Ga", 0.8333, 0.1667, 0.3971], ["N", 0.1667, 0.6667, 0.3827], ["N", 0.3333, 1.0, 0.3827], ["N", 0.1667, 0.1667, 0.3827], ["N", 0.3333, 0.5, 0.3827], ["N", 0.5, 0.8333, 0.3827], ["N", 0.5, 0.3333, 0.3827], ["N", 0.6667, 0.6667, 0.3827], ["N", 0.8333, 1.0, 0.3827], ["N", 0.6667, 0.1667, 0.3827], ["N", 0.8333, 0.5, 0.3827], ["N", 0.0, 0.8333, 0.3827], ["N", 1.0, 0.3333, 0.3827], ["H", 0.3333, 1.0, 0.3597], ["H", 0.1667, 0.1667, 0.3597], ["H", 0.3333, 0.5, 0.3597], ["H", 0.5, 0.8333, 0.3597], ["H", 0.6667, 0.6667, 0.3597], ["H", 0.6667, 0.1667, 0.3597], ["H", 0.8333, 0.5, 0.3597], ["H", 0.0, 0.8333, 0.3597], ["H", 1.0, 0.3333, 0.3597], ["Ga", 0.0002, 0.503, 0.9996], ["Ga", 0.1697, 0.836, 0.9987], ["Ga", 0.0049, 0.0075, 0.0002], ["Ga", 0.1767, 0.3379, 0.0017], ["Ga", 0.3377, 0.6674, 0.0015], ["Ga", 0.3348, 0.1659, 0.9998], ["Ga", 0.5042, 0.504, 0.0019], ["Ga", 0.6698, 0.8366, 0.0019], ["Ga", 0.5044, 0.0013, 0.9994], ["Ga", 0.67, 0.3378, 0.9984], ["Ga", 0.8357, 0.6671, 0.0008], ["Ga", 0.8389, 0.1706, 0.9999], ["N", 0.1687, 0.6689, 0.0138], ["N", 0.3371, 0.0001, 0.0137], ["N", 0.1716, 0.1691, 0.0153], ["N", 0.338, 0.5035, 0.0163], ["N", 0.5021, 0.8347, 0.015], ["N", 0.5023, 0.3332, 0.0139], ["N", 0.6709, 0.6703, 0.0152], ["N", 0.8379, 0.0054, 0.015], ["N", 0.6719, 0.1721, 0.0133], ["N", 0.8343, 0.5002, 0.0148], ["N", 0.0038, 0.8376, 0.0136], ["N", 0.0053, 0.3376, 0.0133], ["Ga", 0.1667, 0.6672, 0.058], ["Ga", 0.3338, 0.9998, 0.0579], ["Ga", 0.1675, 0.1666, 0.0587], ["Ga", 0.334, 0.5006, 0.0593], ["Ga", 0.5001, 0.8336, 0.0586], ["Ga", 0.5004, 0.3328, 0.058], ["Ga", 0.6674, 0.6672, 0.0588], ["Ga", 0.8344, 0.0011, 0.0586], ["Ga", 0.6675, 0.1678, 0.0577], ["Ga", 0.8331, 0.4995, 0.0584], ["Ga", 0.0009, 0.8341, 0.0578], ["Ga", 0.0005, 0.334, 0.0579], ["N", 0.0, 0.5, 0.0727], ["N", 0.1667, 0.8333, 0.0727], ["N", 0.0, 0.0, 0.0727], ["N", 0.1667, 0.3333, 0.0727], ["N", 0.3333, 0.6667, 0.0727], ["N", 0.3333, 0.1667, 0.0727], ["N", 0.5, 0.5, 0.0727], ["N", 0.6667, 0.8333, 0.0727], ["N", 0.5, 0.0, 0.0727], ["N", 0.6667, 0.3333, 0.0727], ["N", 0.8333, 0.6667, 0.0727], ["N", 0.8333, 0.1667, 0.0727], ["Ga", 0.0, 0.5, 0.1167], ["Ga", 0.1667, 0.8333, 0.1167], ["Ga", 0.0, 0.0, 0.1167], ["Ga", 0.1667, 0.3333, 0.1167], ["Ga", 0.3333, 0.6667, 0.1167], ["Ga", 0.3333, 0.1667, 0.1167], ["Ga", 0.5, 0.5, 0.1167], ["Ga", 0.6667, 0.8333, 0.1167], ["Ga", 0.5, 0.0, 0.1167], ["Ga", 0.6667, 0.3333, 0.1167], ["Ga", 0.8333, 0.6667, 0.1167], ["Ga", 0.8333, 0.1667, 0.1167], ["N", 0.1667, 0.6667, 0.1311], ["N", 0.3333, 1.0, 0.1311], ["N", 0.1667, 0.1667, 0.1311], ["N", 0.3333, 0.5, 0.1311], ["N", 0.5, 0.8333, 0.1311], ["N", 0.5, 0.3333, 0.1311], ["N", 0.6667, 0.6667, 0.1311], ["N", 0.8333, 1.0, 0.1311], ["N", 0.6667, 0.1667, 0.1311], ["N", 0.8333, 0.5, 0.1311], ["N", 0.0, 0.8333, 0.1311], ["N", 1.0, 0.3333, 0.1311], ["Ga", 0.1667, 0.6667, 0.1751], ["Ga", 0.3333, 1.0, 0.1751], ["Ga", 0.1667, 0.1667, 0.1751], ["Ga", 0.3333, 0.5, 0.1751], ["Ga", 0.5, 0.8333, 0.1751], ["Ga", 0.5, 0.3333, 0.1751], ["Ga", 0.6667, 0.6667, 0.1751], ["Ga", 0.8333, 1.0, 0.1751], ["Ga", 0.6667, 0.1667, 0.1751], ["Ga", 0.8333, 0.5, 0.1751], ["Ga", 0.0, 0.8333, 0.1751], ["Ga", 1.0, 0.3333, 0.1751], ["N", 0.0, 0.5, 0.1895], ["N", 0.1667, 0.8333, 0.1895], ["N", 0.0, 0.0, 0.1895], ["N", 0.1667, 0.3333, 0.1895], ["N", 0.3333, 0.6667, 0.1895], ["N", 0.3333, 0.1667, 0.1895], ["N", 0.5, 0.5, 0.1895], ["N", 0.6667, 0.8333, 0.1895], ["N", 0.5, 0.0, 0.1895], ["N", 0.6667, 0.3333, 0.1895], ["N", 0.8333, 0.6667, 0.1895], ["N", 0.8333, 0.1667, 0.1895], ["Ga", 0.0, 0.5, 0.2335], ["Ga", 0.1667, 0.8333, 0.2335], ["Ga", 0.0, 0.0, 0.2335], ["Ga", 0.1667, 0.3333, 0.2335], ["Ga", 0.3333, 0.6667, 0.2335], ["Ga", 0.3333, 0.1667, 0.2335], ["Ga", 0.5, 0.5, 0.2335], ["Ga", 0.6667, 0.8333, 0.2335], ["Ga", 0.5, 0.0, 0.2335], ["Ga", 0.6667, 0.3333, 0.2335], ["Ga", 0.8333, 0.6667, 0.2335], ["Ga", 0.8333, 0.1667, 0.2335], ["N", 0.1667, 0.6667, 0.2478], ["N", 0.3333, 1.0, 0.2478], ["N", 0.1667, 0.1667, 0.2478], ["N", 0.3333, 0.5, 0.2478], ["N", 0.5, 0.8333, 0.2478], ["N", 0.5, 0.3333, 0.2478], ["N", 0.6667, 0.6667, 0.2478], ["N", 0.8333, 1.0, 0.2478], ["N", 0.6667, 0.1667, 0.2478], ["N", 0.8333, 0.5, 0.2478], ["N", 0.0, 0.8333, 0.2478], ["N", 1.0, 0.3333, 0.2478], ["H", 0.3333, 1.0, 0.2708], ["H", 0.1667, 0.1667, 0.2708], ["H", 0.3333, 0.5, 0.2708], ["H", 0.5, 0.8333, 0.2708], ["H", 0.6667, 0.6667, 0.2708], ["H", 0.6667, 0.1667, 0.2708], ["H", 0.8333, 0.5, 0.2708], ["H", 0.0, 0.8333, 0.2708], ["H", 1.0, 0.3333, 0.2708], ["O", 0.2618, 0.9824, 0.8947], ["Zr", 0.3249, 0.8277, 0.7002], ["Zr", 0.9853, 0.4323, 0.8724], ["Zr", 0.7033, 0.0886, 0.7452], ["Zr", 0.5118, 0.1703, 0.6951], ["O", 0.4756, 0.9953, 0.6711], ["O", 0.9048, 0.1191, 0.7312], ["O", 0.2006, 0.3422, 0.9605], ["O", 0.0176, 0.8095, 0.7843], ["O", 0.1585, 0.3495, 0.7306], ["O", 0.8688, 0.2291, 0.7774], ["Zr", 0.2749, 0.5654, 0.8218], ["O", 0.0271, 0.611, 0.9008], ["O", 0.9896, 0.7779, 0.8494], ["Zr", 0.0595, 0.2309, 0.7694], ["Zn", 0.841, 0.8329, 0.9446], ["Zr", 0.0868, 0.1928, 0.8607], ["O", 0.8852, 0.4834, 0.8368], ["O", 0.3725, 0.6995, 0.6729], ["Zr", 0.1945, 0.9776, 0.7473], ["O", 0.7282, 0.883, 0.9029], ["O", 0.6927, 0.8582, 0.9609], ["O", 0.1756, 0.8212, 0.672], ["O", 0.4387, 0.5437, 0.8379], ["O", 0.698, 0.6686, 0.8493], ["Zr", 0.8257, 0.4652, 0.7003], ["O", 0.3411, 0.6798, 0.7286], ["O", 0.1769, 0.8353, 0.9563], ["O", 0.4184, 0.3803, 0.9073], ["O", 0.4484, 0.5027, 0.7325], ["O", 0.4813, 0.6363, 0.8961], ["Zr", 0.8497, 0.7992, 0.8788], ["O", 0.9575, 0.5302, 0.7804], ["Zr", 0.6216, 0.7226, 0.8125], ["O", 0.7871, 0.3562, 0.8955], ["O", 0.342, 0.0327, 0.7835], ["O", 0.6205, 0.9296, 0.7181], ["O", 0.5389, 0.3185, 0.8546], ["O", 0.383, 0.7956, 0.8468], ["O", 0.7706, 0.5429, 0.7367], ["Zr", 0.8248, 0.5159, 0.929], ["O", 0.4928, 0.5, 0.9611], ["Zr", 0.5104, 0.6729, 0.7042], ["Zr", 0.6344, 0.1995, 0.8668], ["Zr", 0.8107, 0.3534, 0.8001], ["O", 0.4741, 0.5063, 0.6751], ["O", 0.6534, 0.8901, 0.8409], ["O", 0.0135, 0.026, 0.9585], ["Zr", 0.3229, 0.3243, 0.7042], ["O", 0.9781, 0.8462, 0.914], ["O", 0.8312, 0.6616, 0.9597], ["O", 0.2169, 0.138, 0.8373], ["Zr", 0.171, 0.0084, 0.9296], ["O", 0.4517, 0.7215, 0.7971], ["O", 0.4889, 0.301, 0.7232], ["Zr", 0.1783, 0.6645, 0.935], ["O", 0.3656, 0.1996, 0.6715], ["O", 0.6694, 0.8087, 0.6716], ["O", 0.596, 0.0318, 0.8945], ["O", 0.113, 0.0792, 0.7765], ["Zr", 0.0379, 0.674, 0.8145], ["O", 0.6623, 0.6037, 0.7836], ["Zn", 0.781, 0.0576, 0.8168], ["Zr", 0.543, 0.4957, 0.8722], ["O", 0.9917, 0.1457, 0.8155], ["O", 0.2205, 0.7006, 0.792], ["O", 0.2218, 0.8783, 0.8279], ["O", 0.9652, 0.4371, 0.6705], ["O", 0.1573, 0.4596, 0.9157], ["O", 0.703, 0.242, 0.7211], ["O", 0.9525, 0.2347, 0.89], ["Zr", 0.8243, 0.9434, 0.6999], ["O", 0.8555, 0.1332, 0.6736], ["O", 0.9866, 0.4523, 0.725], ["O", 0.9788, 0.8788, 0.727], ["O", 0.8206, 0.8702, 0.7945], ["O", 0.7859, 0.2233, 0.8392], ["O", 0.1398, 0.3906, 0.8504], ["Zr", 0.0063, 0.3049, 0.6974], ["O", 0.9734, 0.9592, 0.6708], ["O", 0.6092, 0.0108, 0.7853], ["O", 0.9901, 0.5196, 0.958], ["O", 0.6214, 0.313, 0.7892], ["Zr", 0.0435, 0.2429, 0.9308], ["O", 0.7247, 0.5822, 0.9006], ["Zr", 0.0249, 0.9633, 0.8148], ["O", 0.3306, 0.1522, 0.958], ["Zr", 0.4103, 0.8988, 0.8051], ["O", 0.1698, 0.3245, 0.6726], ["O", 0.6713, 0.3393, 0.6707], ["O", 0.3841, 0.008, 0.7244], ["Zr", 0.8339, 0.7351, 0.7562], ["O", 0.8572, 0.1713, 0.9562], ["Zr", 0.6882, 0.0098, 0.9349], ["Zr", 0.1549, 0.583, 0.7514], ["O", 0.3905, 0.3278, 0.7883], ["O", 0.4927, 0.0748, 0.835], ["Zr", 0.4017, 0.1907, 0.8151], ["O", 0.8617, 0.6349, 0.6739], ["O", 0.6704, 0.3607, 0.956], ["O", 0.1593, 0.7641, 0.7332], ["O", 0.165, 0.4386, 0.7861], ["Zn", 0.0131, 0.8172, 0.688], ["Zr", 0.5327, 0.8277, 0.8783], ["Zr", 0.3631, 0.5117, 0.9308], ["O", 0.1368, 0.611, 0.8479], ["Zn", 0.4862, 0.3266, 0.9428], ["O", 0.2157, 0.1351, 0.7233], ["Zr", 0.2132, 0.8133, 0.8702], ["Zr", 0.5495, 0.4216, 0.7601], ["O", 0.7075, 0.7634, 0.7276], ["O", 0.5429, 0.0018, 0.9596], ["O", 0.3252, 0.7697, 0.903], ["O", 0.9432, 0.9839, 0.8571], ["O", 0.1343, 0.1575, 0.9057], ["O", 0.3279, 0.6468, 0.9597]]}, "structure_after_r2scan": {"lattice_angstrom": [[9.567, 5.524, 0.0], [-9.567, 5.524, 0.0], [0.0, 0.0, 44.5]], "sites_fractional": [["Ga", 0.9949, 0.4907, 0.6301], ["Ga", 0.1696, 0.831, 0.63], ["Ga", 0.9978, 0.994, 0.6293], ["Ga", 0.1661, 0.3317, 0.6299], ["Ga", 0.3369, 0.6682, 0.6319], ["Ga", 0.3332, 0.1686, 0.6299], ["Ga", 0.4964, 0.4992, 0.6339], ["Ga", 0.6654, 0.8289, 0.6305], ["Ga", 0.4976, 0.998, 0.6301], ["Ga", 0.6662, 0.334, 0.6289], ["Ga", 0.8348, 0.6603, 0.6319], ["Ga", 0.8336, 0.1591, 0.6312], ["N", 0.1655, 0.6603, 0.6172], ["N", 0.3321, 0.0007, 0.6155], ["N", 0.1642, 0.1637, 0.6163], ["N", 0.3327, 0.5001, 0.6168], ["N", 0.5017, 0.8338, 0.6159], ["N", 0.4999, 0.3366, 0.6159], ["N", 0.6671, 0.6613, 0.6178], ["N", 0.8311, 0.9941, 0.6155], ["N", 0.6683, 0.1651, 0.6172], ["N", 0.8336, 0.4974, 0.6153], ["N", 0.0001, 0.8272, 0.6163], ["N", 0.998, 0.3263, 0.6157], ["Ga", 0.1668, 0.6655, 0.5728], ["Ga", 0.3331, 0.0003, 0.572], ["Ga", 0.1664, 0.1664, 0.5722], ["Ga", 0.3339, 0.5005, 0.5728], ["Ga", 0.5004, 0.8335, 0.5723], ["Ga", 0.5, 0.3348, 0.5724], ["Ga", 0.6666, 0.6652, 0.5732], ["Ga", 0.8327, 0.9993, 0.5721], ["Ga", 0.6673, 0.1664, 0.5726], ["Ga", 0.8336, 0.5003, 0.5719], ["Ga", 0.9997, 0.8319, 0.5724], ["Ga", 0.9997, 0.3322, 0.5722], ["N", 0.0, 0.5, 0.5578], ["N", 0.1667, 0.8333, 0.5578], ["N", 0.0, 0.0, 0.5578], ["N", 0.1667, 0.3333, 0.5578], ["N", 0.3333, 0.6667, 0.5578], ["N", 0.3333, 0.1667, 0.5578], ["N", 0.5, 0.5, 0.5578], ["N", 0.6667, 0.8333, 0.5578], ["N", 0.5, 0.0, 0.5578], ["N", 0.6667, 0.3333, 0.5578], ["N", 0.8333, 0.6667, 0.5578], ["N", 0.8333, 0.1667, 0.5578], ["Ga", 0.0, 0.5, 0.5138], ["Ga", 0.1667, 0.8333, 0.5138], ["Ga", 0.0, 0.0, 0.5138], ["Ga", 0.1667, 0.3333, 0.5138], ["Ga", 0.3333, 0.6667, 0.5138], ["Ga", 0.3333, 0.1667, 0.5138], ["Ga", 0.5, 0.5, 0.5138], ["Ga", 0.6667, 0.8333, 0.5138], ["Ga", 0.5, 0.0, 0.5138], ["Ga", 0.6667, 0.3333, 0.5138], ["Ga", 0.8333, 0.6667, 0.5138], ["Ga", 0.8333, 0.1667, 0.5138], ["N", 0.1667, 0.6667, 0.4994], ["N", 0.3333, 1.0, 0.4994], ["N", 0.1667, 0.1667, 0.4994], ["N", 0.3333, 0.5, 0.4994], ["N", 0.5, 0.8333, 0.4994], ["N", 0.5, 0.3333, 0.4994], ["N", 0.6667, 0.6667, 0.4994], ["N", 0.8333, 1.0, 0.4994], ["N", 0.6667, 0.1667, 0.4994], ["N", 0.8333, 0.5, 0.4994], ["N", 0.0, 0.8333, 0.4994], ["N", 1.0, 0.3333, 0.4994], ["Ga", 0.1667, 0.6667, 0.4554], ["Ga", 0.3333, 1.0, 0.4554], ["Ga", 0.1667, 0.1667, 0.4554], ["Ga", 0.3333, 0.5, 0.4554], ["Ga", 0.5, 0.8333, 0.4554], ["Ga", 0.5, 0.3333, 0.4554], ["Ga", 0.6667, 0.6667, 0.4554], ["Ga", 0.8333, 1.0, 0.4554], ["Ga", 0.6667, 0.1667, 0.4554], ["Ga", 0.8333, 0.5, 0.4554], ["Ga", 0.0, 0.8333, 0.4554], ["Ga", 1.0, 0.3333, 0.4554], ["N", 0.0, 0.5, 0.441], ["N", 0.1667, 0.8333, 0.441], ["N", 0.0, 0.0, 0.441], ["N", 0.1667, 0.3333, 0.441], ["N", 0.3333, 0.6667, 0.441], ["N", 0.3333, 0.1667, 0.441], ["N", 0.5, 0.5, 0.441], ["N", 0.6667, 0.8333, 0.441], ["N", 0.5, 0.0, 0.441], ["N", 0.6667, 0.3333, 0.441], ["N", 0.8333, 0.6667, 0.441], ["N", 0.8333, 0.1667, 0.441], ["Ga", 0.0, 0.5, 0.3971], ["Ga", 0.1667, 0.8333, 0.3971], ["Ga", 0.0, 0.0, 0.3971], ["Ga", 0.1667, 0.3333, 0.3971], ["Ga", 0.3333, 0.6667, 0.3971], ["Ga", 0.3333, 0.1667, 0.3971], ["Ga", 0.5, 0.5, 0.3971], ["Ga", 0.6667, 0.8333, 0.3971], ["Ga", 0.5, 0.0, 0.3971], ["Ga", 0.6667, 0.3333, 0.3971], ["Ga", 0.8333, 0.6667, 0.3971], ["Ga", 0.8333, 0.1667, 0.3971], ["N", 0.1667, 0.6667, 0.3827], ["N", 0.3333, 1.0, 0.3827], ["N", 0.1667, 0.1667, 0.3827], ["N", 0.3333, 0.5, 0.3827], ["N", 0.5, 0.8333, 0.3827], ["N", 0.5, 0.3333, 0.3827], ["N", 0.6667, 0.6667, 0.3827], ["N", 0.8333, 1.0, 0.3827], ["N", 0.6667, 0.1667, 0.3827], ["N", 0.8333, 0.5, 0.3827], ["N", 0.0, 0.8333, 0.3827], ["N", 1.0, 0.3333, 0.3827], ["H", 0.3333, 1.0, 0.3597], ["H", 0.1667, 0.1667, 0.3597], ["H", 0.3333, 0.5, 0.3597], ["H", 0.5, 0.8333, 0.3597], ["H", 0.6667, 0.6667, 0.3597], ["H", 0.6667, 0.1667, 0.3597], ["H", 0.8333, 0.5, 0.3597], ["H", 0.0, 0.8333, 0.3597], ["H", 1.0, 0.3333, 0.3597], ["Ga", 0.9961, 0.5025, 0.999], ["Ga", 0.1661, 0.8368, 0.9981], ["Ga", 0.0021, 0.0067, 0.0009], ["Ga", 0.1734, 0.3379, 0.0015], ["Ga", 0.3339, 0.6685, 0.0011], ["Ga", 0.3314, 0.166, 0.9994], ["Ga", 0.5014, 0.505, 0.0018], ["Ga", 0.6669, 0.8375, 0.0012], ["Ga", 0.5018, 0.0017, 0.999], ["Ga", 0.6664, 0.3381, 0.9977], ["Ga", 0.833, 0.6675, 0.0007], ["Ga", 0.8361, 0.1704, 0.9996], ["N", 0.1648, 0.6692, 0.0134], ["N", 0.3344, 0.0005, 0.0134], ["N", 0.1694, 0.17, 0.0153], ["N", 0.335, 0.5046, 0.016], ["N", 0.4994, 0.8353, 0.0147], ["N", 0.4993, 0.3336, 0.0137], ["N", 0.6686, 0.6715, 0.0151], ["N", 0.8348, 0.0055, 0.015], ["N", 0.6694, 0.1725, 0.0129], ["N", 0.831, 0.5001, 0.0145], ["N", 0.0012, 0.8369, 0.0139], ["N", 0.0024, 0.3377, 0.0132], ["Ga", 0.1661, 0.6672, 0.0577], ["Ga", 0.3334, 0.9997, 0.0576], ["Ga", 0.1674, 0.167, 0.0587], ["Ga", 0.3336, 0.5007, 0.0591], ["Ga", 0.4999, 0.8337, 0.0584], ["Ga", 0.5001, 0.3328, 0.0578], ["Ga", 0.6672, 0.6675, 0.0586], ["Ga", 0.8338, 0.001, 0.0585], ["Ga", 0.6671, 0.1679, 0.0575], ["Ga", 0.8326, 0.4995, 0.0582], ["Ga", 0.0006, 0.8338, 0.0579], ["Ga", 0.0001, 0.334, 0.0578], ["N", 0.0, 0.5, 0.0727], ["N", 0.1667, 0.8333, 0.0727], ["N", 0.0, 0.0, 0.0727], ["N", 0.1667, 0.3333, 0.0727], ["N", 0.3333, 0.6667, 0.0727], ["N", 0.3333, 0.1667, 0.0727], ["N", 0.5, 0.5, 0.0727], ["N", 0.6667, 0.8333, 0.0727], ["N", 0.5, 0.0, 0.0727], ["N", 0.6667, 0.3333, 0.0727], ["N", 0.8333, 0.6667, 0.0727], ["N", 0.8333, 0.1667, 0.0727], ["Ga", 0.0, 0.5, 0.1167], ["Ga", 0.1667, 0.8333, 0.1167], ["Ga", 0.0, 0.0, 0.1167], ["Ga", 0.1667, 0.3333, 0.1167], ["Ga", 0.3333, 0.6667, 0.1167], ["Ga", 0.3333, 0.1667, 0.1167], ["Ga", 0.5, 0.5, 0.1167], ["Ga", 0.6667, 0.8333, 0.1167], ["Ga", 0.5, 0.0, 0.1167], ["Ga", 0.6667, 0.3333, 0.1167], ["Ga", 0.8333, 0.6667, 0.1167], ["Ga", 0.8333, 0.1667, 0.1167], ["N", 0.1667, 0.6667, 0.1311], ["N", 0.3333, 1.0, 0.1311], ["N", 0.1667, 0.1667, 0.1311], ["N", 0.3333, 0.5, 0.1311], ["N", 0.5, 0.8333, 0.1311], ["N", 0.5, 0.3333, 0.1311], ["N", 0.6667, 0.6667, 0.1311], ["N", 0.8333, 1.0, 0.1311], ["N", 0.6667, 0.1667, 0.1311], ["N", 0.8333, 0.5, 0.1311], ["N", 0.0, 0.8333, 0.1311], ["N", 1.0, 0.3333, 0.1311], ["Ga", 0.1667, 0.6667, 0.1751], ["Ga", 0.3333, 1.0, 0.1751], ["Ga", 0.1667, 0.1667, 0.1751], ["Ga", 0.3333, 0.5, 0.1751], ["Ga", 0.5, 0.8333, 0.1751], ["Ga", 0.5, 0.3333, 0.1751], ["Ga", 0.6667, 0.6667, 0.1751], ["Ga", 0.8333, 1.0, 0.1751], ["Ga", 0.6667, 0.1667, 0.1751], ["Ga", 0.8333, 0.5, 0.1751], ["Ga", 0.0, 0.8333, 0.1751], ["Ga", 1.0, 0.3333, 0.1751], ["N", 0.0, 0.5, 0.1895], ["N", 0.1667, 0.8333, 0.1895], ["N", 0.0, 0.0, 0.1895], ["N", 0.1667, 0.3333, 0.1895], ["N", 0.3333, 0.6667, 0.1895], ["N", 0.3333, 0.1667, 0.1895], ["N", 0.5, 0.5, 0.1895], ["N", 0.6667, 0.8333, 0.1895], ["N", 0.5, 0.0, 0.1895], ["N", 0.6667, 0.3333, 0.1895], ["N", 0.8333, 0.6667, 0.1895], ["N", 0.8333, 0.1667, 0.1895], ["Ga", 0.0, 0.5, 0.2335], ["Ga", 0.1667, 0.8333, 0.2335], ["Ga", 0.0, 0.0, 0.2335], ["Ga", 0.1667, 0.3333, 0.2335], ["Ga", 0.3333, 0.6667, 0.2335], ["Ga", 0.3333, 0.1667, 0.2335], ["Ga", 0.5, 0.5, 0.2335], ["Ga", 0.6667, 0.8333, 0.2335], ["Ga", 0.5, 0.0, 0.2335], ["Ga", 0.6667, 0.3333, 0.2335], ["Ga", 0.8333, 0.6667, 0.2335], ["Ga", 0.8333, 0.1667, 0.2335], ["N", 0.1667, 0.6667, 0.2478], ["N", 0.3333, 1.0, 0.2478], ["N", 0.1667, 0.1667, 0.2478], ["N", 0.3333, 0.5, 0.2478], ["N", 0.5, 0.8333, 0.2478], ["N", 0.5, 0.3333, 0.2478], ["N", 0.6667, 0.6667, 0.2478], ["N", 0.8333, 1.0, 0.2478], ["N", 0.6667, 0.1667, 0.2478], ["N", 0.8333, 0.5, 0.2478], ["N", 0.0, 0.8333, 0.2478], ["N", 1.0, 0.3333, 0.2478], ["H", 0.3333, 1.0, 0.2708], ["H", 0.1667, 0.1667, 0.2708], ["H", 0.3333, 0.5, 0.2708], ["H", 0.5, 0.8333, 0.2708], ["H", 0.6667, 0.6667, 0.2708], ["H", 0.6667, 0.1667, 0.2708], ["H", 0.8333, 0.5, 0.2708], ["H", 0.0, 0.8333, 0.2708], ["H", 1.0, 0.3333, 0.2708], ["O", 0.2439, 0.9883, 0.8935], ["Zr", 0.3282, 0.8387, 0.7017], ["Zr", 0.9573, 0.4344, 0.8694], ["Zr", 0.6745, 0.0757, 0.7436], ["Zr", 0.4954, 0.1763, 0.6951], ["O", 0.4717, 0.0083, 0.6707], ["O", 0.876, 0.1112, 0.7304], ["O", 0.1938, 0.3458, 0.9603], ["O", 0.9991, 0.8169, 0.7836], ["O", 0.137, 0.3352, 0.7299], ["O", 0.8439, 0.2316, 0.7762], ["Zr", 0.2527, 0.5705, 0.8213], ["O", 0.0101, 0.6111, 0.9007], ["O", 0.966, 0.7826, 0.8484], ["Zr", 0.0354, 0.236, 0.7698], ["Zn", 0.8367, 0.836, 0.9456], ["Zr", 0.062, 0.1959, 0.8605], ["O", 0.8613, 0.4905, 0.8351], ["O", 0.3708, 0.7094, 0.6724], ["Zr", 0.1799, 0.9851, 0.7471], ["O", 0.706, 0.8852, 0.9013], ["O", 0.6859, 0.8613, 0.9601], ["O", 0.1784, 0.8264, 0.6716], ["O", 0.4163, 0.5474, 0.8374], ["O", 0.6772, 0.6743, 0.8488], ["Zr", 0.8109, 0.4674, 0.7006], ["O", 0.3103, 0.6685, 0.7272], ["O", 0.1657, 0.8362, 0.9556], ["O", 0.4081, 0.3843, 0.9075], ["O", 0.4325, 0.5097, 0.7321], ["O", 0.4643, 0.6395, 0.8957], ["Zr", 0.8293, 0.8037, 0.8787], ["O", 0.9342, 0.5385, 0.7793], ["Zr", 0.5998, 0.7276, 0.8123], ["O", 0.7648, 0.3621, 0.894], ["O", 0.3218, 0.0374, 0.7837], ["O", 0.5536, 0.9081, 0.7186], ["O", 0.5157, 0.3224, 0.8538], ["O", 0.3581, 0.7951, 0.8465], ["O", 0.7518, 0.5507, 0.7355], ["Zr", 0.8129, 0.5207, 0.928], ["O", 0.4897, 0.5044, 0.9611], ["Zr", 0.4991, 0.6816, 0.7045], ["Zr", 0.6103, 0.2021, 0.8668], ["Zr", 0.7892, 0.3584, 0.7985], ["O", 0.4659, 0.5127, 0.6749], ["O", 0.6272, 0.8955, 0.8399], ["O", 0.0066, 0.0189, 0.9596], ["Zr", 0.3086, 0.3301, 0.7038], ["O", 0.9643, 0.8527, 0.9127], ["O", 0.8265, 0.664, 0.9595], ["O", 0.1933, 0.1452, 0.8363], ["Zr", 0.159, 0.0153, 0.9294], ["O", 0.4297, 0.7256, 0.7964], ["O", 0.477, 0.3112, 0.7226], ["Zr", 0.1665, 0.6651, 0.9348], ["O", 0.3554, 0.2088, 0.6704], ["O", 0.6685, 0.8184, 0.6721], ["O", 0.5795, 0.0362, 0.8941], ["O", 0.0881, 0.0837, 0.7751], ["Zr", 0.0162, 0.6813, 0.8141], ["O", 0.6411, 0.6103, 0.7829], ["Zn", 0.7563, 0.0644, 0.8167], ["Zr", 0.5251, 0.502, 0.8718], ["O", 0.9665, 0.1487, 0.8149], ["O", 0.1999, 0.708, 0.7919], ["O", 0.2012, 0.8839, 0.8283], ["O", 0.9506, 0.434, 0.67], ["O", 0.1566, 0.4687, 0.9157], ["O", 0.6857, 0.2364, 0.7204], ["O", 0.9355, 0.2454, 0.8902], ["Zr", 0.8327, 0.9473, 0.6985], ["O", 0.8529, 0.1318, 0.6727], ["O", 0.9702, 0.4535, 0.7247], ["O", 0.9632, 0.879, 0.7257], ["O", 0.7996, 0.8734, 0.7943], ["O", 0.7665, 0.2332, 0.8391], ["O", 0.1097, 0.3914, 0.848], ["Zr", 0.992, 0.3057, 0.6971], ["O", 0.9765, 0.9585, 0.6699], ["O", 0.5881, 0.014, 0.7846], ["O", 0.9813, 0.5156, 0.9573], ["O", 0.6001, 0.3182, 0.7887], ["Zr", 0.0355, 0.2605, 0.9302], ["O", 0.7108, 0.5886, 0.9], ["Zr", 0.0032, 0.9698, 0.8142], ["O", 0.3219, 0.155, 0.9575], ["Zr", 0.3909, 0.9038, 0.8055], ["O", 0.1582, 0.3305, 0.672], ["O", 0.6598, 0.344, 0.6705], ["O", 0.3711, 0.018, 0.7247], ["Zr", 0.8156, 0.7412, 0.7564], ["O", 0.8501, 0.1723, 0.956], ["Zr", 0.6794, 0.0131, 0.9341], ["Zr", 0.1333, 0.5941, 0.7512], ["O", 0.3669, 0.3275, 0.787], ["O", 0.4734, 0.0796, 0.8345], ["Zr", 0.3807, 0.1965, 0.8152], ["O", 0.8589, 0.6374, 0.6736], ["O", 0.6629, 0.3631, 0.9555], ["O", 0.1463, 0.7752, 0.7325], ["O", 0.1438, 0.4459, 0.7848], ["Zn", 0.0152, 0.8146, 0.6889], ["Zr", 0.5097, 0.8316, 0.8782], ["Zr", 0.3577, 0.5168, 0.9316], ["O", 0.1118, 0.6139, 0.847], ["Zn", 0.4782, 0.3297, 0.9427], ["O", 0.2045, 0.1347, 0.7208], ["Zr", 0.1899, 0.8149, 0.8702], ["Zr", 0.5296, 0.4273, 0.76], ["O", 0.6973, 0.7844, 0.7284], ["O", 0.5328, 0.0021, 0.9587], ["O", 0.3074, 0.7751, 0.9022], ["O", 0.9203, 0.9887, 0.8565], ["O", 0.1151, 0.1636, 0.9056], ["O", 0.3205, 0.6535, 0.9593]]}, "definitions": "The barrier for holes is the channel's valence edge less the insulator's, and that for electrons is the insulator's conduction edge less the channel's. By our own rule, the glass's valence edge passes over one filled level for every 20 anions, which in oxides usually puts it 0.2 to 0.7 eV under the highest, and with nitrogen can put it further. Its conduction edge passes over up to as many empty levels that are spread over fewer than ten atoms.", "run_times": ["r²SCAN and HSE06 on the channel's crystal (4 atoms): 11 s on 16 vCPUs (Intel Xeon).", "melt, quench and vibrations of the glass with PET-MAD, 6 runs (104 atoms): 1,054 to 2,416 s each on 4 vCPUs (AMD EPYC, Intel Xeon).", "r²SCAN relaxation of the glass in the DFT code, 6 runs (104 atoms): 164 to 324 s each on 16 vCPUs (AMD EPYC, Intel Xeon).", "levels of the glass in the DFT code, once with HSE06 and twice with dielectric-dependent PBE0, 6 runs (104 atoms): 260 to 695 s each on 16 vCPUs (AMD EPYC, Intel Xeon).", "melt and quench of the insulator on the channel with PET-MAD, 10 runs (284 atoms): 1,395 to 2,410 s each on 16 vCPUs (AMD EPYC).", "r²SCAN relaxation of the stack in the DFT code, 10 runs (374 atoms): 320 to 895 s each on 16 vCPUs (AMD EPYC, Intel Xeon)."]}